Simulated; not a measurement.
{"formula": "CdGeAsP", "space_group": "Cc", "property": "point defect", "of": {"defect": "Li on Cd's site"}, "method": {"name": "HSE06 supercell at one k-point, with the atoms held where r²SCAN left them after a search in PBEsol, and corrected for its size", "program": "VASP 6.6.1, with our DFT code for the band gap and the permittivities, and pydefect 0.10.1 for the correction", "known_error": "Only two deep acceptors' levels were checked, which were 0.06 and 0.13 eV deeper than measured."}, "notes": ["Charges from +1 to −1 were calculated, in a supercell of 48 atoms whose images lie 10.8 Å apart. There, at one mean-value k-point, away from Γ, VASP relaxed eight defect structures with PBEsol, and then, with r²SCAN, the best at each charge that the defect held. A relaxation stops, often at its first step in the second functional, once it is predicted to gain under 4 meV more in the first or 8 meV in the second, and that gain is counted. One that runs out of steps may have up to 50 meV left. The size correction (after Kumagai and Oba) uses a static permittivity of 14.8 to 14.9 by axis.", "Only the nearest neighbours are listed, so longer bonds may be left out.", "A shallow level's depth isn't the hybrid's own, since the model takes its mass and permittivity from the study in r²SCAN."], "caution": "Some of these results are doubtful; see the notes after them.", "structure": {"cell": {"a": 8.302, "b": 8.304, "c": 6.871, "beta": 126.49}, "sites": [["Cd", "4a", 0, 0.1343, 0], ["Ge", "4a", 0.0128, 0.3795, 0.5005], ["As", "4a", 0.1481, 0.1378, 0.7493], ["P", "4a", 0.1182, 0.3931, 0.2513]], "relaxed_in": "r²SCAN", "starting_structure": "a calculated one from the Open Quantum Materials Database"}, "values": {"host_band_gap_eV": 1.03, "stable_charges": [0, -1], "transition_levels": [{"charges": "0/-1", "above_valence_band_eV": 0.01, "below_conduction_band_eV": 1.01, "kind": "shallow acceptor"}]}, "ground_state": {"method": "r²SCAN", "program": "our DFT code", "energy_above_hull_meV_per_atom": 3, "magnetic_order": "none"}, "notes_on_the_results": {"notes": ["VASP then ran HSE06 on two of the defect's structures and on the perfect cell, with the atoms held. Those are the states that were stable in r²SCAN or might become so, and the hybrid hasn't tested any other charge. The valence-band top is the perfect cell's highest level, moved by r²SCAN's step from its k-point to the true top, and the gap of 1.0 eV is HSE06's by our DFT code.", "As the Fermi level rises through the gap, the defect's charge goes from 0 to −1. (0/−1) is shallow: no deeper state of its hole was found, and a hydrogen-like model with a calculated band mass of 0.25 free-electron masses binds it by roughly 0.015 eV. No positive state was found to be stable in the gap.", "Counting from the valence-band top, the study from r²SCAN's energies, in the same gap, has (0/−1) shallow, about 0.015 eV from the valence-band top by a hydrogen-like model.", "At a charge of −1, it has 2 P at 2.46 Å and 2 As at 2.54 Å, where Cd had 2 P at 2.56 Å and 2 As at 2.65 Å.", "In HSE06 some of the charge is in a band at a charge of 0, so that state is left out.", "These further numbers aren't settled. A state at a charge of 0 isn't counted, since some of the charge is in a band. If it is counted, then by HSE06's own states, at 0 and −1, (0/−1) lies 0.19 eV inside the valence band. The energy of so spread a hole depends on the cell. At its one k-point, the perfect crystal's highest filled level lies 0.46 eV below the valence-band top, and the hole gains up to 0.11 eV by exchange with itself.", "The remaining notes are on the crystal's structure and ground state.", "At its size, the gap in r²SCAN is typically 20 to 40% too narrow, by our tests, and can be under half the real one."]}, "run_times": {"this_property": ["Our DFT code, r²SCAN single point (8 atoms, 60 k-points): 8 s on 4 vCPUs (AMD EPYC).", "Our DFT code, HSE06 single point with band energies (8 atoms, 75 k-points, bands at 3 k-points): 78 s on 16 vCPUs (AMD EPYC).", "Our DFT code, r²SCAN single point with band energies (8 atoms, 5×5×5 k-mesh, bands at 4 k-points): 14 s on 4 vCPUs (AMD EPYC).", "Our DFT code, r²SCAN DFPT Γ-point phonons, permittivity and Born charges with their ground state (8 atoms, 200 k-points, further k-points of its own for the field's response): 4.7 min on 16 vCPUs (AMD EPYC).", "pydefect, finite-size charge corrections, 8 runs: 2 to 3 s each on 4 vCPUs, summing to 17 s.", "Its runs, timed or not, include those on the perfect crystal, and the semilocal search for the defect's structures."]}}